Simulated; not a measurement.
{"reaction": "[La(SO₄)(H₂O)₈]⁺ ⇌ [La(SO₄)(OH)(H₂O)₆] + H₂O + H⁺", "what": "Loss of a proton from La(III) with 1 × sulfate, at a net charge of +1", "ligand": {"name": "sulfate", "as_a_neutral_molecule": "H₂SO₄", "SMILES_without_its_movable_protons,_and_with_its_donors_numbered": "[O-:1]S([O-:2])(=[O:3])=[O:4]"}, "about": "An equilibrium in water at 25 °C and infinite dilution, of the sort that decides what wet etches, cleans and polishes dissolve and keep in solution. A complex here has one central atom, and is given in its lowest form found, with whatever number of bound waters that has. Ions and ligands are crossed to fill series, so many of these species would really precipitate, polymerise or react further, or form too slowly to be seen, and none of that is considered.", "series": ["Loss of a proton from M(III) with 1 × sulfate, at a net charge of +1", "Loss of a proton from La(III) with 1 × L, at a net charge of +1", "Loss of a proton from La(III) with n × sulfate, at a net charge of +3 − 2n", "Loss of a proton from La(III) with 1 × sulfate, at a net charge of q"], "method": {"solvent": "There are two models of the water, both inside a continuum. The fuller one gives each solute 12 explicit outer waters, beyond any that are bound to its centre. The other has no outer waters. The continuum has no hydrogen bonds, and hydrates small or highly charged ions too weakly, so without outer waters a reaction that neutralises charge is often too favourable by many powers of ten.", "structures": "The learned potential OrbMol-v2, with a cheap continuum and corrections from DFT, searched the number of bound waters, the donors, the protons' places, the shape and the conformation. The lowest forms were then relaxed in B3LYP-D4 by PySCF, in C-PCM water with SMD's radii, with def2-SVP on H to F, def2-TZVP on heavier atoms (less the main groups' f functions), and diffuse functions on N, chalcogens and halogens. They were ranked by their free energy in ωB97M-V, the main method, less 8 kJ/mol for each bound water, which is our estimate of its gain from outer waters. The lowest was given outer waters, as were any close second and any likely form with one or two more bound waters, which may last only among outer ones. The lowest of those was then taken, by that method and the potential's vibrations, or by DFT's own where those were in doubt. It's used in every method. The model with no outer waters uses the form from which that cluster was begun, which needn't be its own lowest. Except under its clusters, a species is described below as it is with no outer waters.", "outer_waters": "The learned potential searched about 250 arrangements of the outer waters on that form, and B3LYP-D4 relaxed the whole of the likeliest cluster in which the solute keeps its protons and ligands. Its vibrations are from one-sided differences of DFT's forces, less the potential's estimate of their anharmonic error. A solute X has the chemical potential of X(H₂O)₁₂, less that of (H₂O)₁₂ at a twelfth of the liquid's concentration. One minimum so stands for the liquid's many arrangements. Bound waters may come off as it relaxes, which leaves more than 12 outer ones, and those further ones are subtracted at water's own chemical potential. The solute's conformation isn't searched again among the waters, so it may keep an inner hydrogen bond that they would really open. A free ligand, or an ion with only water's ligands, usually has the mean of two or three independent searches. Any CCSD(T) value with outer waters is ωB97M-V's, plus what CCSD(T) changes in the reaction without them, in which each proton is for this counted as H₃O⁺ less H₂O. There is none if a species has another form among the waters.", "free_energies": "All methods share the terms for nuclear motion: a rigid rotor with B3LYP-D4's unscaled harmonic vibrations, from differences of its forces, with Grimme's free-rotor entropy for modes under about 100 cm⁻¹. Small imaginary wavenumbers, which waters' nearly free turns often give, count as real. The terms include the spin's multiplicity and the symmetry number, which for a complex and its clusters is that of its donors on the nearest ideal polyhedron, halved if it's chiral and its ligand isn't. A linear complex has the whole molecule's, if that is larger. Other forms, conformers and orbital degeneracy aren't counted. Solutes are at 1 mol/L, and water is the pure liquid.", "stand_ins": "So it searched again, with a closed-shell element standing in for the centre, for the forms and outer waters of [La(SO₄)(H₂O)₈]⁺, and for the forms and outer waters of [La(SO₄)(OH)(H₂O)₆]. DFT relaxed both results with the real element, and the second was taken if it was clearly lower or a new form.", "energies": "Final energies are single points by PySCF, in the def2-TZVPD basis with density fitting, in SMD's continuum of water at 25 °C, with SMD18's radii for Br and I and at least 2 Å for each metal. Elements past Kr have def2's scalar-relativistic core potentials, and there is no other relativity, no spin–orbit coupling and no counterpoise correction. The second continuum is C-PCM, with 1.2 times the van der Waals radii (1.32 Å for H, and at least 2.4 Å for metals) and no surface tensions. The values in a vacuum are on the same structures. There most ions with two or more negative charges don't bind their last electrons, which only the basis holds in.", "water": "With outer waters, a water molecule's chemical potential is the step from (H₂O)₁₂ to (H₂O)₁₃, by the means of about 16 searches of each. Without them, it's that of one molecule in the continuum, at 55.34 mol/L.", "protons": "With outer waters, the proton's chemical potential is calculated, as the step from (H₂O)₁₂ to H⁺(H₂O)₁₂. Without them it isn't calculated: its hydration free energy is −1112.5 kJ/mol, which Tissandier and colleagues derived from measurements (as given by Kelly, Cramer and Truhlar, J. Phys. Chem. B 111, 408).", "properties": "Charges, spins and Wiberg's bond orders are of ωB97M-V's orbitals in SMD, in intrinsic atomic orbitals that are built on the free atoms' Hartree–Fock orbitals. The frontier levels are that calculation's too, where the lowest empty one is often a diffuse state, and the dipole is about the centre of mass.", "tests": "Of 464 species that were searched again with twice the starts, 13 came out over 14 kJ/mol lower with outer waters, which is 2.5 powers of ten in a constant, and 13 as much higher. The largest fall was 25 kJ/mol. Of 925 searches of outer waters on ions that had several, 1 ended over 25 kJ/mol above their middle one, or the lower of two. Such a stray is left out, but wouldn't be noticed in a complex with a ligand, which nearly always has only one. In 189 reactions with no outer waters, ωB97M-V/def2-QZVPPD was 2.9 kJ/mol from the main method on average (4.2% of their free energies' mean size). In 189 reactions with no outer waters, ωB97M-V by Psi4 was 0.9 kJ/mol from the main method on average (1.3% of their free energies' mean size).", "runs": "The runs below include those on rival forms, whose warnings needn't apply to the forms that are used."}, "results": [{"model": "with 12 outer waters", "equation": "[La(SO₄)(H₂O)₈]⁺ ⇌ [La(SO₄)(OH)(H₂O)₆] + H₂O + H⁺", "known_error": "Against 183 pKa values of complexes and oxoacids that were measured, or follow from measured constants, ωB97M-V's values with 12 outer waters were 1.6 powers of ten off on average (26% of their mean size), with a mean error of −0.3. The other methods' average misses were: PBE0-D3(BJ) 2.2, r²SCAN-D4 2.6, CCSD(T) 2.1 (on 81). Between like-charged cases that differ only in the ion or the ligand, the 1548 changes were off by 55% of their measured mean size, and 90% of the 1221 of a power of ten or more had the right sign. Within one oxidation state, the 563 changes were off by 80% of their measured mean size, and 85% of the 362 of a power of ten or more had the right sign. The check of ωB97M-V, whose marks were 2 powers of ten, 50% and 85%, was missed. For the 50 with this case's charges, the mean error was −0.1, with a standard deviation of 2.5. Too few have this ion or this ligand to give an error for those.", "scatter": "Independent searches of one solute's outer waters scatter by about 6 kJ/mol, which here is a standard deviation of about 1.4 in the value.", "pKa": {"ωB97M-V": 8.8, "PBE0-D3(BJ)": 5.4, "r²SCAN-D4": 6.1}, "agreement": "The 3 methods agree in sign, and span 3.4, or 39% of ωB97M-V's value. They share the structures and the model of the water, whose errors aren't in that spread."}, {"model": "with no outer waters", "equation": "[La(SO₄)(H₂O)₈]⁺ ⇌ [La(SO₄)(OH)(H₂O)₆] + H₂O + H⁺", "known_error": "Against 184 pKa values of complexes and oxoacids that were measured, or follow from measured constants, ωB97M-V's values with no outer waters were 3.7 powers of ten off on average (61% of their mean size), with a mean error of −1.6. The other methods' average misses were: PBE0-D3(BJ) 3.7, r²SCAN-D4 3.6, LC-ωPBE-D3(BJ) 3.8, CCSD(T) 4.3 (on 98). Between like-charged cases that differ only in the ion or the ligand, the 1583 changes were off by 91% of their measured mean size, and 87% of the 1256 of a power of ten or more had the right sign. Within one oxidation state, the 564 changes were off by 118% of their measured mean size, and 85% of the 363 of a power of ten or more had the right sign. The check of ωB97M-V, whose marks were 2 powers of ten, 50% and 85%, was missed. For the 50 with this case's charges, the mean error was −2.6, with a standard deviation of 3.1. Too few have this ion or this ligand to give an error for those.", "pKa": {"ωB97M-V": 11.1, "PBE0-D3(BJ)": 13.0, "r²SCAN-D4": 12.0, "LC-ωPBE-D3(BJ)": 13.3}, "agreement": "The 4 methods agree in sign, and span 2.2, or 20% of ωB97M-V's value. They share the structures and the model of the water, whose errors aren't in that spread.", "in_another_continuum": {"ωB97M-V in C-PCM": 10.7}}], "free_energy's_parts_kJ_per_mol": {"ωB97M-V energy in a vacuum": 1046.8, "ωB97M-V SMD solvation": 206.6, "the protons' cited hydration": -1112.5, "B3LYP-D4 nuclear motion, with spin and symmetry": -77.7, "total with no outer waters": 63.2, "ωB97M-V change to the model with outer waters": -12.9, "total with 12 outer waters": 50.3}, "species": [{"species": "[La(SO₄)(H₂O)₈]⁺", "spin": "singlet", "coordination_number": 9, "shape": "capped square antiprismatic", "bonds_to_the_centre": [{"donor": "sulfuryl O of SO₄", "B3LYP-D4_lengths_Å": [2.635], "ωB97M-V_bond_orders": [0.28]}, {"donor": "H₂O", "B3LYP-D4_lengths_Å": [2.623, 2.624, 2.656, 2.657, 2.659, 2.66, 2.669, 2.676], "ωB97M-V_bond_orders": [0.27, 0.27, 0.25, 0.24, 0.24, 0.24, 0.24, 0.23]}], "ωB97M-V_charges_e": {"La": 1.7, "SO₄": -1.59, "H₂O, on average": 0.11}, "most_positive_proton": {"on": "O", "ωB97M-V_charge_e": 0.426, "B3LYP-D4_bond_length_Å": 0.97}, "ωB97M-V_levels_eV": {"highest filled": -9.874, "lowest empty": 0.319}, "ωB97M-V_dipole_D": 30.3, "ωB97M-V_SMD_solvation_energy_kJ_per_mol": -649.0, "B3LYP-D4_zero_point_energy_kJ_per_mol": 545.1, "symmetry_number": 4, "searched": {"relaxations by the learned potential": 1320, "constitutions ranked by DFT": 139, "forms that DFT began to relax": 32}, "other_forms": [{"form": "[La(SO₄)(H₂O)₇]⁺", "spin": "singlet", "shape": "capped square antiprismatic", "donors": {"sulfuryl O of SO₄": 2, "H₂O": 7}, "free_energy_above_it_with_no_outer_waters_kJ_per_mol": {"ωB97M-V": -17.1, "PBE0-D3(BJ)": -12.7, "r²SCAN-D4": -13.0, "LC-ωPBE-D3(BJ)": -18.2}}, {"form": "[La(SO₄)(H₂O)₇]⁺", "spin": "singlet", "shape": "square antiprismatic", "donors": {"sulfuryl O of SO₄": 1, "H₂O": 7}, "free_energy_above_it_with_no_outer_waters_kJ_per_mol": {"ωB97M-V": -6.8, "PBE0-D3(BJ)": -9.1, "r²SCAN-D4": -3.8, "LC-ωPBE-D3(BJ)": -11.8}}], "B3LYP-D4_harmonic_wavenumbers_cm⁻¹": "32 42 48 63 65 75 78 85 87 93 93 100 102 111 117 118 124 128 132 135 145 185 196 209 211 220 221 226 238 244 249 253 259 263 270 277 286 310 316 343 356 360 372 377 386 420 448 486 494 540 564 581 584 609 829 856 948 1004 1041 1125 1555 1560 1562 1562 1565 1568 1585 1598 3236 3251 3654 3663 3759 3760 3760 3761 3809 3811 3812 3813 3837 3839 3840 3840", "B3LYP-D4_atoms_Å": "La 0.000 0.000 0.000; O 2.248 0.333 -1.333; S 3.545 1.057 -1.057; O 4.455 0.894 -2.196; O 3.221 2.493 -0.831; O 4.131 0.471 0.182; O -2.241 1.419 -0.198; O -1.885 -1.481 -1.142; O -0.653 -2.016 1.602; O 0.765 2.498 0.245; O 1.164 -2.152 -1.043; O -0.149 0.874 -2.525; O -0.788 0.904 2.384; O 2.020 -0.322 1.642; H -2.611 -0.986 -1.553; H -0.550 0.264 -3.163; H 0.180 3.119 -0.215; H 1.442 -2.830 -0.407; H -2.309 1.953 -1.006; H -1.015 -2.799 1.159; H -0.622 0.309 3.132; H 1.951 0.216 2.446; H 1.666 2.622 -0.161; H 2.870 -0.045 1.203; H -1.581 -2.101 -1.824; H -2.372 2.046 0.531; H 0.072 -2.349 2.155; H 0.815 0.810 -2.671; H -0.350 1.737 2.620; H 1.980 -1.686 -1.306", "forms_compared_with_outer_waters": {"about": "Each is from its own search, and as DFT left it. Their free energies are by ωB97M-V and B3LYP-D4's vibrations, since the learned potential's were in doubt here.", "forms": [{"form": "[La(SO₄)(H₂O)₈]⁺", "spin": "singlet", "shape": "capped square antiprismatic", "donors": {"sulfuryl O of SO₄": 1, "H₂O": 8}, "free_energy_kJ_per_mol": 0}, {"form": "[La(SO₄)(H₂O)₇]⁺", "spin": "singlet", "shape": "capped square antiprismatic", "donors": {"sulfuryl O of SO₄": 2, "H₂O": 7}, "free_energy_kJ_per_mol": 10}]}, "its_clusters_with_outer_waters": [{"hydrogen_bonds_given_to_the_outer_waters": 13, "hydrogen_bonds_taken_from_them": 9, "ωB97M-V_charge_on_them_e": 0.3, "B3LYP-D4_bonds_to_the_centre_Å": {"sulfuryl O of SO₄": [2.513], "H₂O": [2.657, 2.659, 2.66, 2.674, 2.682, 2.707, 2.74, 2.767]}, "ωB97M-V_chemical_potential_less_that_with_no_outer_waters_kJ_per_mol": -16.2}], "the_first_cluster's_B3LYP-D4_atoms_Å": "La 0.000 0.000 0.000; O 2.271 0.567 -0.913; S 3.543 1.275 -0.596; O 4.333 1.402 -1.837; O 3.215 2.623 -0.044; O 4.276 0.485 0.430; O -2.292 1.421 -0.235; O -1.648 -1.638 -1.325; O -0.687 -2.023 1.582; O 0.423 2.648 0.042; O 1.348 -2.144 -0.814; O -0.016 0.736 -2.640; O -0.954 0.709 2.376; O 1.924 0.074 1.987; H -2.586 -1.365 -1.169; H -0.454 0.062 -3.206; H -0.041 3.035 -0.725; H 0.876 -2.981 -0.637; H -2.149 1.995 -1.021; H -0.709 -2.869 1.088; H -0.661 0.088 3.059; H 1.940 0.967 2.398; H 1.381 2.807 -0.096; H 2.812 0.006 1.576; H -1.507 -1.637 -2.300; H -2.415 2.075 0.501; H -0.043 -2.155 2.315; H 0.896 0.805 -3.005; H -0.706 1.603 2.713; H 2.269 -2.235 -0.439; O -0.245 3.244 3.152; H 0.721 3.189 2.948; H -0.309 3.450 4.097; O -0.714 -3.993 -0.362; H -1.152 -4.838 -0.539; H -1.231 -3.293 -0.830; O 3.629 -3.450 2.627; H 3.438 -4.395 2.533; H 2.799 -3.054 2.987; O 3.858 -2.283 0.122; H 4.095 -1.339 0.249; H 3.821 -2.677 1.026; O 2.524 0.691 -3.840; H 2.732 1.118 -4.684; H 3.226 0.973 -3.207; O 1.361 -2.103 3.440; H 1.620 -1.230 3.044; H 1.221 -1.942 4.385; O 2.379 2.753 2.581; H 2.772 2.797 1.676; H 3.092 2.977 3.198; O -0.873 -1.533 -3.941; H -1.255 -1.743 -4.805; H 0.081 -1.816 -3.957; O 1.757 -2.009 -3.573; H 2.105 -1.102 -3.720; H 1.653 -2.073 -2.595; O -1.261 3.059 -2.203; H -0.808 2.270 -2.593; H -1.555 3.612 -2.941; O -2.553 3.451 1.576; H -3.285 3.366 2.206; H -1.743 3.471 2.132; O -4.064 -0.603 -0.618; H -4.702 -0.397 -1.318; H -3.560 0.235 -0.466"}, {"species": "[La(SO₄)(OH)(H₂O)₆]", "spin": "singlet", "coordination_number": 8, "shape": "distorted dodecahedral", "bonds_to_the_centre": [{"donor": "sulfuryl O of SO₄", "B3LYP-D4_lengths_Å": [2.556], "ωB97M-V_bond_orders": [0.34]}, {"donor": "OH", "B3LYP-D4_lengths_Å": [2.398], "ωB97M-V_bond_orders": [0.52]}, {"donor": "H₂O", "B3LYP-D4_lengths_Å": [2.638, 2.642, 2.663, 2.676, 2.702, 2.782], "ωB97M-V_bond_orders": [0.26, 0.26, 0.25, 0.24, 0.22, 0.19]}], "ωB97M-V_charges_e": {"La": 1.69, "SO₄": -1.59, "H₂O, on average": 0.09, "OH": -0.61}, "most_positive_proton": {"on": "O", "ωB97M-V_charge_e": 0.428, "B3LYP-D4_bond_length_Å": 0.971}, "ωB97M-V_levels_eV": {"highest filled": -9.886, "lowest empty": 0.395}, "ωB97M-V_dipole_D": 26.92, "ωB97M-V_SMD_solvation_energy_kJ_per_mol": -411.6, "B3LYP-D4_zero_point_energy_kJ_per_mol": 451.7, "symmetry_number": 1, "searched": {"relaxations by the learned potential": 440, "constitutions ranked by DFT": 61, "forms that DFT began to relax": 18}, "other_forms": [{"form": "[La(SO₄)(OH)(H₂O)₄]", "spin": "singlet", "shape": "octahedral", "donors": {"sulfuryl O of SO₄": 1, "H₂O": 4, "OH": 1}, "free_energy_above_it_with_no_outer_waters_kJ_per_mol": {"ωB97M-V": -0.6, "PBE0-D3(BJ)": -5.1, "r²SCAN-D4": 6.9, "LC-ωPBE-D3(BJ)": -9.1}}, {"form": "[La(SO₄)(OH)(H₂O)₃]", "spin": "singlet", "shape": "octahedral", "donors": {"sulfuryl O of SO₄": 2, "OH": 1, "H₂O": 3}, "free_energy_above_it_with_no_outer_waters_kJ_per_mol": {"ωB97M-V": -4.4, "PBE0-D3(BJ)": -5.7, "r²SCAN-D4": 5.4, "LC-ωPBE-D3(BJ)": -13.5}}], "B3LYP-D4_harmonic_wavenumbers_cm⁻¹": "31 43 46 51 58 70 81 85 91 106 110 120 123 133 137 140 152 173 182 189 204 208 212 218 226 232 244 275 293 299 306 312 347 359 367 393 395 426 443 449 464 479 587 593 600 646 781 814 889 945 991 1043 1129 1564 1568 1577 1589 1592 1609 3185 3359 3396 3520 3758 3761 3807 3811 3812 3813 3831 3836 3840", "B3LYP-D4_atoms_Å": "La 0.000 0.000 0.000; O -1.900 -1.251 1.167; S -1.811 -2.283 2.261; O -3.140 -2.539 2.825; O -0.888 -1.732 3.306; O -1.217 -3.515 1.677; O 2.189 1.571 0.692; O -0.536 0.977 2.462; O -0.042 -2.588 -0.626; O 1.395 -1.350 1.841; O -1.578 -0.079 -2.113; O -0.762 2.455 -0.609; O 2.043 -0.164 -1.244; H 2.155 2.489 0.383; H 2.491 1.030 -0.091; H 0.226 1.397 2.888; H -0.695 0.151 2.970; H 0.840 -2.965 -0.763; H -0.419 -3.066 0.155; H 0.728 -1.562 2.538; H 2.027 -0.748 2.264; H -1.445 0.602 -2.792; H -1.597 -0.921 -2.596; H -0.164 3.177 -0.356; H -0.998 2.632 -1.533; H 2.569 -0.964 -1.375", "forms_compared_with_outer_waters": {"about": "Each is from its own search, and as DFT left it. Their free energies are by ωB97M-V and the learned potential's vibrations, and are unsure by about 10 kJ/mol. ", "forms": [{"form": "[La(SO₄)(OH)(H₂O)₆]", "spin": "singlet", "shape": "dodecahedral", "donors": {"sulfuryl O of SO₄": 1, "H₂O": 6, "OH": 1}, "free_energy_kJ_per_mol": 0}, {"form": "[La(SO₄)(OH)(H₂O)₃]", "spin": "singlet", "shape": "trigonal prismatic", "donors": {"sulfuryl O of SO₄": 2, "OH": 1, "H₂O": 3}, "free_energy_kJ_per_mol": 60}]}, "its_clusters_with_outer_waters": [{"hydrogen_bonds_given_to_the_outer_waters": 10, "hydrogen_bonds_taken_from_them": 11, "ωB97M-V_charge_on_them_e": -0.07, "B3LYP-D4_bonds_to_the_centre_Å": {"sulfuryl O of SO₄": [2.522], "OH": [2.455], "H₂O": [2.644, 2.671, 2.672, 2.68, 2.689, 2.727]}, "ωB97M-V_chemical_potential_less_that_with_no_outer_waters_kJ_per_mol": -45.2}], "the_first_cluster's_B3LYP-D4_atoms_Å": "La 0.000 0.000 0.000; O -1.272 -1.387 1.679; S -1.076 -2.595 2.529; O -2.240 -2.735 3.438; O 0.170 -2.411 3.323; O -0.962 -3.780 1.641; O 1.608 2.060 0.634; O -1.224 1.536 1.892; O 0.379 -2.581 -0.576; O 1.842 -0.966 1.690; O -2.060 -0.882 -1.403; O -1.057 2.107 -1.256; O 1.583 0.018 -1.877; H 1.072 2.883 0.623; H 2.303 2.140 -0.070; H -0.845 1.173 2.730; H -2.174 1.268 1.891; H 1.346 -2.744 -0.490; H -0.043 -3.143 0.108; H 1.368 -1.557 2.323; H 2.213 -0.241 2.243; H -2.762 -0.190 -1.311; H -1.850 -0.910 -2.372; H -0.815 2.939 -0.802; H -0.642 2.105 -2.151; H 1.885 -0.828 -2.236; O 0.176 1.382 -3.568; H 0.809 0.846 -2.973; H 0.724 1.858 -4.208; O 2.435 1.333 3.086; H 3.282 1.694 3.388; H 2.227 1.769 2.221; O 3.118 -2.663 -0.040; H 2.839 -1.986 0.620; H 3.621 -2.170 -0.706; O 3.405 1.803 -1.358; H 2.759 1.079 -1.651; H 3.391 2.465 -2.065; O 0.023 0.425 4.133; H 0.905 0.808 3.931; H 0.120 -0.527 3.930; O -2.693 -0.400 5.003; H -2.563 -1.220 4.481; H -1.867 0.094 4.865; O -3.120 -3.199 -0.282; H -2.401 -3.531 0.291; H -2.728 -2.413 -0.728; O -1.397 -0.800 -4.046; H -2.163 -0.597 -4.604; H -0.860 0.030 -4.027; O -0.442 3.875 0.777; H -0.840 3.175 1.352; H -0.611 4.727 1.205; O -3.867 0.767 1.684; H -4.523 1.228 2.227; H -4.083 -0.202 1.762; O -3.698 1.278 -1.031; H -3.827 1.168 -0.060; H -2.839 1.747 -1.117; O -4.433 -1.892 1.857; H -4.108 -2.321 1.032; H -3.777 -2.190 2.524"}], "run_times": ["a search by a learned potential (OrbMol-v2, with a cheap continuum), with single points by B3LYP-D4 in C-PCM water in PySCF (30 atoms): 480 s on 16 vCPUs (AMD EPYC).", "relaxation of the likeliest forms by B3LYP-D4 in C-PCM water, in PySCF, 3 runs (18 to 24 atoms): 201 to 1,581 s each on 8 vCPUs (AMD EPYC).", "a search by a learned potential (OrbMol-v2, with a cheap continuum), with single points and forces by B3LYP-D4 in C-PCM water in PySCF, 3 runs (29 to 33 atoms): 830 to 1,163 s each on 16 vCPUs (AMD EPYC).", "relaxation of the likeliest forms by B3LYP-D4 in C-PCM water, in PySCF, 6 runs (27 to 30 atoms): 389 to 2,441 s each on 16 vCPUs (AMD EPYC, Intel Xeon).", "a search by a learned potential (OrbMol-v2, with a cheap continuum and a closed-shell stand-in for the centre), with single points by B3LYP-D4 in C-PCM water in PySCF (30 atoms): 681 s on 16 vCPUs (AMD EPYC).", "a search by a learned potential (OrbMol-v2, with a cheap continuum and a closed-shell stand-in for the centre), with single points and forces by B3LYP-D4 in C-PCM water in PySCF, 3 runs (27 to 30 atoms): 842 to 1,532 s each on 16 vCPUs (AMD EPYC).", "a search by a learned potential (OrbMol-v2, with a cheap continuum), with single points by B3LYP-D4 in C-PCM water in PySCF (3 atoms): 18 s on 8 vCPUs (AMD EPYC).", "relaxation of the likeliest forms by B3LYP-D4 in C-PCM water, in PySCF (3 atoms): 17 s on 4 vCPUs (AMD EPYC).", "vibrations by B3LYP-D4 in C-PCM water, in PySCF (3 atoms): 5 s on 4 vCPUs (AMD EPYC).", "def2-TZVPD single points in PySCF, in four functionals in SMD water, and in ωB97M-V also in C-PCM and a vacuum, 13 runs (3 to 24 atoms): 11 to 1,140 s each on 4 vCPUs (AMD EPYC, Intel Xeon).", "def2-TZVPD single points in PySCF, in four functionals in SMD water, and in ωB97M-V also in C-PCM and a vacuum, 9 runs (26 to 30 atoms): 628 to 1,052 s each on 8 vCPUs (AMD EPYC, Intel Xeon).", "vibrations by B3LYP-D4 in C-PCM water, in PySCF, 7 runs (17 to 30 atoms): 396 to 1,531 s each on 16 vCPUs (AMD EPYC, Intel Xeon).", "a search of outer waters by a learned potential (OrbMol-v2, with a cheap continuum), 5 runs (53 to 66 atoms): 970 to 1,616 s each on 32 vCPUs (AMD EPYC).", "relaxation with outer waters by B3LYP-D4 in C-PCM water, in PySCF, 8 runs (62 to 66 atoms): 812 to 1,418 s each on 32 vCPUs (AMD EPYC, Intel Xeon).", "a search of outer waters by a learned potential (OrbMol-v2, with a cheap continuum), with a closed-shell stand-in for the centre, 5 runs (53 to 66 atoms): 1,127 to 2,570 s each on 32 vCPUs (AMD EPYC).", "def2-TZVPD single points in PySCF, in three functionals in SMD water, 5 runs (53 to 66 atoms): 896 to 1,383 s each on 32 vCPUs (AMD EPYC, Intel Xeon).", "vibrations with outer waters by B3LYP-D4 in C-PCM water, in PySCF, 12 runs (62 to 66 atoms): 2,658 to 4,300 s each on 32 vCPUs (AMD EPYC, Intel Xeon).", "a search for forms with more bound waters by a learned potential (OrbMol-v2, with a cheap continuum), with single points by B3LYP-D4 in C-PCM water in PySCF (29 atoms): 142 s on 8 vCPUs (AMD EPYC).", "relaxation with outer waters by B3LYP-D4 in C-PCM water, in PySCF, 2 runs (53 atoms): 1,135 to 1,335 s each on 16 vCPUs (AMD EPYC)."]}